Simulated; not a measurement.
{"property": "migration barrier of a dopant or an impurity", "host": "LiTaO3", "host_structure": "rhombohedral", "guest": "Ag", "defect": "interstitial Ag", "charge": 2, "unpaired_electrons": 1, "choice_of_charge": "A rough first look in r²SCAN tried the charges +2, +1 and 0. This one was taken as the lowest of those over part of the gap. It needn't be the stable one at a given Fermi level.", "definition": "The highest point of the lowest path that was found on which the guest can travel without end in at least one direction, counted from the defect's lowest form (a form is a relaxed local minimum), at a fixed charge and spin. As for diffusion in equilibrium, the path needn't pass through that form, though a guest that starts there has to get out of it first. The guest may take a host atom's site while that atom stays beside it (within 3.3 Å for the lowest form, unless the path has a lower one, and about 4.7 Å on the way, or 0.3 Å more in the larger cell). It leaves out the energy to form the defect, and any trapping at others.", "method": "Plane-wave PAW DFT in our DFT code, on the host's r²SCAN lattice, with the supercell fixed and all atoms free. Forms were relaxed from many starts and joined by climbing-image elastic bands, in r²SCAN at 420 eV, in 80 sites with one mean-value k-point. The search then went on from its low forms and hops in 250 sites with the Γ point. In all it took 92 relaxations and 61 bands in r²SCAN. r²SCAN's barrier is from single points on the deciding structures, at 520 eV with one mean-value k-point. HSE06's adds to each of those the change from r²SCAN to HSE06 in the 80-site cell, where both relaxed the forms and the bands. HSE06 had no search of its own. The number of unpaired electrons was held, and a path on which it changes could be lower. A charged cell has a uniform background, and no correction, which would nearly cancel in a barrier. There is no zero-point, thermal, spin–orbit or added dispersion term.", "known_errors": "Against measured barriers of interstitials, r²SCAN missed 13 in covalent semiconductors, mostly silicon, by 0.11 eV on average (at worst 0.75 too low); 5 of H, Li and He in TiO₂, SnO₂ and In₂O₃ by 0.42 eV on average (at worst 1.15 too low); and 10 loosely measured ones, most in nitrides, by 0.43 eV on average (at worst 1.15 too low). HSE06 did about as well. None was of a halogen or in HfO₂, ZrO₂ or Al₂O₃, and a measured barrier can include trapping or be along a harder direction. The search can miss a lower form or path. A second one, with other random starts and twice the effort, moved 3 of 97 barriers by over 0.1 eV. VASP, on the same structures, came within 0.02 eV of 18 r²SCAN barriers of closed-shell defects in hosts with a gap, on average, and 0.11 at worst.", "migration_barrier_eV": {"r2SCAN": 1.62, "HSE06": 1.61}, "r2SCAN_barrier_is_for_travel": "within the (0 0 1) plane", "directions": {"about": "These are r²SCAN's as relaxed, and those by extent count from form A. Directions and planes are in the conventional cell, and stand for their equivalents, which together may span more dimensions than one path does. All but the lowest had a lighter search, and so are upper bounds.", "r2SCAN_barriers_by_extent_of_travel_eV": {"within the (0 0 1) plane": 1.63, "in all three dimensions": 2.14}}, "path": {"about": "Structures and energies here are r²SCAN's as relaxed, before the final single points, and energies count from form A. A letter stands for all of a form's copies by symmetry, and a hop may be taken either way. Up to five of the lowest forms are listed, with those on the path. Other atoms than those named may lie well off their sites.", "forms": {"A": {"r2SCAN_energy_eV": 0.0, "is": "Ag on a site of Li, with a displaced Li atom 3.1 Å from it. Nearest to the guest are 6 O at 2.12 to 2.50 Å."}, "B": {"r2SCAN_energy_eV": 1.02, "is": "Ag 0.3 Å from a site of Li, with a displaced Li atom 2.2 Å from it. Nearest to the guest are 6 O at 2.14 to 2.40 Å and 1 Li at 2.16 Å."}, "C": {"r2SCAN_energy_eV": 1.03, "is": "Ag between the sites. Nearest to the guest are 6 O at 2.13 to 2.39 Å and 1 Li at 2.18 Å."}, "D": {"r2SCAN_energy_eV": 2.38, "is": "Ag between the sites, with a displaced Ta atom 3.0 Å from it. Nearest to the guest are 3 O at 1.97 to 2.10 Å."}}, "hops": [{"hop": 1, "between": ["A", "C"], "largest_moves": "Li by 3.0 Å and Ag by 1.5 Å", "r2SCAN_energies_along_it_eV": [0.0, 0.17, 0.35, 0.58, 0.85, 1.03, 1.11, 1.06, 1.03]}, {"hop": 2, "between": ["B", "C"], "largest_moves": "Ag by 2.9 Å and Li by 1.7 Å", "r2SCAN_energies_along_it_eV": [1.02, 1.34, 1.53, 1.57, 1.63, 1.36, 1.17, 1.1, 1.03], "is_the_highest": true, "its_moments_or_occupations_change_on_the_way": true}, {"hop": 3, "between": ["B", "B"], "largest_moves": "Li by 0.7 Å", "r2SCAN_energies_along_it_eV": [1.02, 1.02, 1.04, 1.02, 1.02]}], "a_sequence_of_hops_that_repeats": [1, 2, 3, 2, 1], "at_the_highest_saddle": "Nearest to the guest are 5 O at 2.02 to 2.49 Å and 1 Li at 2.35 Å."}, "r2SCAN_as_relaxed_by_sites_in_the_supercell_eV": {"80": 1.61, "250": 1.63, "80, for the larger cell's form and saddle": 1.6}, "structures": {"about": "The cells are the host's r²SCAN ones. The atoms are those within 4.5 Å of the guest, in Å from it, as r²SCAN relaxed them. The saddle needn't lie beside the lowest form.", "space_group": "R3c (161)", "conventional_cell_ang": [[5.137, 0.0, 0.0], [-2.568, 4.449, 0.0], [0.0, 0.0, 13.802]], "supercell_ang": [[0.0, 0.0, -13.802], [0.0, 14.829, 4.601], [12.842, 7.414, -4.601]], "lowest_form": ["Ag 0.00 0.00 0.00", "O -0.99 -1.76 0.63", "O 2.07 -0.08 0.65", "O -0.99 1.91 0.67", "O 0.66 1.41 -1.66", "O -1.55 -0.19 -1.70", "O 0.97 -1.43 -1.80", "Li 0.02 -2.99 -0.75", "Ta 0.03 -0.03 -3.10", "Ta -2.63 -1.52 -0.74", "Ta 0.01 3.04 -0.74", "Ta 2.64 -1.52 -0.78", "O -3.15 -0.04 0.57", "O 1.58 -2.75 0.56", "O 1.59 2.79 0.58", "O -1.61 0.21 2.87", "O 1.02 1.32 2.87", "O 0.69 -1.52 2.91", "Ta -2.61 1.51 1.59", "Ta 2.63 1.54 1.58", "Ta 0.08 -3.04 1.79", "Li -2.54 -1.49 2.25", "Li -0.02 2.97 2.26", "Li 2.63 -1.43 2.23", "Li -2.55 1.48 -2.37", "Li 2.60 1.49 -2.36", "Ta 0.01 0.04 3.87", "O -1.80 -2.99 -1.70", "O -1.61 3.17 -1.72", "O 3.58 -0.17 -1.72", "Li 0.04 -2.97 -2.82", "O -0.97 1.30 -4.00", "O 1.67 0.20 -4.00", "O -0.62 -1.53 -4.06", "O -3.47 -2.76 0.59"], "highest_saddle": ["Ag 0.00 0.00 0.00", "O 0.08 -1.56 -1.27", "O 0.93 0.82 1.64", "O -1.34 -1.04 1.38", "O 0.18 2.16 -0.88", "Li -1.08 0.60 -2.00", "O 2.29 0.42 -0.90", "Ta -0.85 0.56 2.61", "Ta 1.91 2.07 0.10", "Li 1.85 -1.04 1.88", "Ta -0.83 -2.72 0.07", "O -2.67 0.40 -0.90", "O -1.76 1.77 1.44", "O 0.78 -2.68 1.37", "Ta 1.83 -1.05 -2.31", "O 0.77 0.28 -3.23", "O -2.46 -2.34 -0.86", "Li -3.32 -1.02 0.73", "Li -0.76 3.41 0.73", "O 2.73 -2.31 -0.99", "O -1.74 -0.78 -3.24", "O 0.18 -0.83 3.69", "Ta -3.34 1.94 0.05", "O 1.17 3.43 1.37", "O -1.40 1.92 -3.25", "Li -0.75 -2.52 3.09", "O -2.31 3.23 -0.90", "O 3.43 1.79 1.35", "Li 1.78 1.95 3.16", "O 3.74 -1.07 1.41", "Ta -3.36 -1.05 -2.25", "Ta -0.75 3.44 -2.26", "O -0.12 -4.17 -0.86", "O -0.13 1.90 3.82", "O 1.21 -2.56 -3.31", "O -1.71 -3.86 1.41", "O -2.38 0.32 3.75", "O 2.83 3.32 -0.92"]}, "warnings_in_any_run_including_those_set_aside": {"cutoff_below_recommended": "The cutoff of 420 eV is below the recommended 500 eV.", "lost_moment": "An atom or the cell lost its initial magnetic moment.", "changed_orbitals": "An atom's p, d or f electrons moved to other orbitals or atoms between two SCF runs.", "changed_spin": "The magnetic moment of an atom or the cell changed by 0.2 Bohr magnetons between two SCF runs.", "neb_electronic_states": "The barrier may be based on energies from two different electronic states.", "neb_end_point": "The last end point has a residual force of 0.117 eV/Å, so the barrier from this end point is underestimated.", "barrier_in_doubt": "The path is highest at an end point, so it has no barrier, to the accuracy of force_tolerance."}, "run_times": ["a first look at one charge, with several r²SCAN relaxations side by side, in our DFT code (81 atoms): 315 s on 16 vCPUs (AMD EPYC).", "a stretch of the search, which is many r²SCAN relaxations and elastic bands, in our DFT code, 3 runs (81 to 251 atoms): 5,998 to 6,531 s each on 16 vCPUs (AMD EPYC).", "r²SCAN single point, in our DFT code, 2 runs (81 atoms): 13 to 14 s each on 16 vCPUs (AMD EPYC).", "r²SCAN single point, at the higher cutoff and on the finer mesh, in our DFT code, 2 runs (251 atoms): 120 to 131 s each on 16 vCPUs (AMD EPYC).", "relaxations in r²SCAN and then in HSE06, in our DFT code (81 atoms): 153 s on 16 vCPUs (AMD EPYC).", "elastic bands in r²SCAN and then in HSE06, with their ends' relaxations, in our DFT code (81 atoms): 926 s on 16 vCPUs (AMD EPYC).", "HSE06 single point, in our DFT code (81 atoms): 83 s on 16 vCPUs (AMD EPYC)."]}